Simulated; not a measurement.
{"material": "amorphous Fe₆₆Zr₁₇Ga₁₀Mo₇", "nominal_atomic_percent": {"Fe": 66.0, "Ga": 10.0, "Mo": 7.0, "Zr": 17.0}, "how_its_cells_were_made": "The learned potential PET-OMat-S 1.0 cooled 4 melts of about 100 atoms (starting temperature 1500 to 1700 K) at 12 to 14 K/ps, with its pressure corrected to DFT's, to 45% of their starting temperature, and then to 300 K in a few ps. VASP, in r²SCAN at one k-point, with collinear spin from a ferromagnetic start, then relaxed each glass's atoms and volume at 0 K. So fast a quench leaves more disorder than a real glass has, and the composition may really crystallise or unmix.", "cell": "Number 4 of 4. One cell's values scatter about the glass's.", "atoms_in_the_cell": {"Fe": 66, "Ga": 10, "Mo": 7, "Zr": 17}, "structure": {"method": "A learned potential's quench, relaxed in r²SCAN by VASP.", "cubic_cell_side_angstrom": 11.261, "positions_angstrom": {"Fe": [[2.1, 4.48, 3.48], [4.93, 8.0, 3.68], [2.83, 4.22, 0.27], [2.66, 1.58, 3.23], [2.91, 7.06, 7.04], [9.58, 9.12, 4.88], [5.66, 5.68, 8.81], [3.02, 8.73, 5.15], [8.42, 1.08, 6.85], [10.57, 6.97, 5.41], [5.86, 0.41, 6.81], [0.63, 6.16, 7.46], [3.13, 2.65, 7.45], [7.25, 0.7, 1.53], [9.6, 1.32, 2.22], [1.55, 6.21, 1.19], [2.72, 7.39, 2.92], [0.72, 0.22, 2.31], [1.28, 11.22, 4.8], [0.7, 3.4, 7.63], [11.04, 10.33, 0.33], [10.53, 1.32, 8.54], [6.02, 6.75, 10.96], [5.32, 10.1, 5.16], [8.84, 0.14, 10.96], [6.75, 7.64, 1.97], [10.32, 10.62, 6.71], [3.91, 2.36, 10.35], [1.55, 6.62, 4.99], [10.52, 3.61, 9.72], [7.65, 0.19, 4.12], [2.27, 1.46, 0.79], [5.22, 4.41, 10.87], [8.4, 10.61, 8.67], [0.26, 2.24, 3.69], [10.93, 1.65, 6.12], [6.31, 0.49, 9.64], [0.75, 5.35, 10.37], [8.89, 5.25, 4.69], [3.51, 9.53, 7.36], [8.41, 7.24, 0.2], [1.87, 2.38, 5.42], [10.91, 1.34, 10.95], [4.61, 7.69, 9.02], [1.79, 0.09, 10.18], [5.82, 9.77, 8.2], [4.54, 8.4, 1.19], [3.6, 0.51, 5.59], [9.46, 9.01, 10.29], [8.26, 7.25, 5.86], [10.04, 8.31, 7.55], [7.24, 8.67, 4.19], [5.21, 0.95, 3.6], [0.89, 8.79, 6.44], [1.52, 2.54, 9.79], [6.44, 2.41, 11.18], [2.3, 4.67, 6.18], [10.16, 6.73, 9.64], [6.65, 6.12, 4.01], [10.16, 0.07, 4.29], [0.14, 5.87, 3.08], [10.95, 10.32, 9.09], [3.86, 6.1, 4.72], [9.44, 3.31, 7.4], [10.06, 5.39, 0.64], [9.59, 5.76, 7.43]], "Ga": [[4.08, 0.58, 8.55], [10.83, 7.76, 0.84], [7.44, 5.29, 1.32], [3.43, 6.71, 10.99], [4.33, 2.86, 1.77], [8.32, 2.02, 9.32], [3.88, 9.74, 9.96], [4.59, 5.0, 6.8], [9.68, 4.07, 2.75], [6.64, 2.16, 5.48]], "Mo": [[9.13, 2.49, 4.74], [5.96, 10.02, 2.58], [9.06, 7.06, 3.04], [7.76, 9.78, 6.41], [11.19, 4.34, 5.29], [3.33, 10.23, 3.19], [8.85, 2.94, 0.53]], "Zr": [[8.97, 9.77, 2.06], [5.52, 7.66, 6.33], [4.55, 0.25, 0.75], [0.5, 8.78, 3.5], [1.39, 8.15, 9.25], [8.03, 4.82, 9.81], [4.31, 3.31, 4.68], [2.95, 4.89, 8.95], [7.63, 7.63, 8.64], [7.28, 4.74, 6.47], [1.54, 0.31, 7.47], [4.64, 5.64, 2.11], [5.75, 2.87, 8.33], [2.11, 9.32, 0.82], [6.72, 9.47, 10.98], [0.58, 3.39, 1.2], [6.99, 3.08, 2.89]]}}, "density": {"method": "The volume that VASP's r²SCAN gave after the learned potential's quench.", "known_error": "Against 31 measured amorphous metals it was 3% high on average, and its root-mean-square error in a change was 9%.", "g_per_cm3": 7.68}}